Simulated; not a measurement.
{"formula": "SnTa2O6", "space_group": "C2/c", "property": "point defect", "of": {"defect": "Ta vacancy"}, "method": {"name": "HSE06 supercell at one k-point, with the atoms held where r²SCAN left them after a search in PBEsol, and corrected for its size", "program": "VASP 6.6.1, with our DFT code for the band gap and the permittivities, and pydefect 0.10.1 for the correction", "known_error": "This sort of defect wasn't checked systematically, but donors' levels deeper than 0.1 eV were 0.3 eV from measured ones on average, and anion vacancies' 0.5 eV."}, "notes": ["Charges from +1 to −5 were calculated, in a supercell of 72 atoms whose images lie 10.4 Å apart. There, at one mean-value k-point, away from Γ, VASP relaxed 66 defect structures with PBEsol, and then, with r²SCAN, the best at each charge that the defect held. A relaxation stops, often at its first step in the second functional, once it is predicted to gain under 4 meV more in the first or 8 meV in the second, and that gain is counted. One that runs out of steps may have up to 50 meV left. The size correction (after Kumagai and Oba) uses a static permittivity of 21 to 123 by axis.", "Only the nearest neighbours are listed, so longer bonds may be left out.", "In such a compound of Ta, HSE06's gap may be too wide as well as too narrow, and the levels' depths err with it.", "The remaining notes are on the crystal's structure and ground state.", "The gap in r²SCAN is typically 20 to 30% too narrow, by our tests."], "caution": "Some of these results are doubtful; see the notes after them.", "values": {"host_band_gap_eV": 3.03, "stable_charges": null, "transition_levels": [{"charges": "0/-1", "above_valence_band_eV": null, "below_conduction_band_eV": null}, {"charges": "-1/-5", "above_valence_band_eV": null, "below_conduction_band_eV": null}]}, "structure": {"cell": {"a": 17.264, "b": 4.87, "c": 5.556, "beta": 91.38}, "sites": [["Sn", "4e", 0, 0.2289, 0.25], ["Ta", "8f", 0.1699, 0.2434, 0.6635], ["O", "8f", 0.073, 0.08, 0.5945], ["O", "8f", 0.1442, 0.4594, 0.928], ["O", "8f", 0.2188, 0.062, 0.3515]], "relaxed_in": "r²SCAN", "starting_structure": "a calculated one from the Materials Project"}, "ground_state": {"method": "r²SCAN", "program": "our DFT code", "energy_above_hull_meV_per_atom": 0, "magnetic_order": "none"}, "notes_on_the_results": {"notes": ["VASP then ran HSE06 on six of the defect's structures and on the perfect cell, with the atoms held. Those are the states that were stable in r²SCAN or might become so, and the hybrid hasn't tested any other charge. The valence-band top is the perfect cell's highest level, moved by r²SCAN's step from its k-point to the true top, and the gap of 3.0 eV is HSE06's by our DFT code. These values leave out spin–orbit coupling, which narrows the ground state's gap by 0.05 eV.", "As the Fermi level rises through the gap, the defect's charge seems to go from 0 to −1, then −5. (0/−1) isn't settled: at a charge of 0, its hole might trap itself in so polar a crystal, and no distortion that would trap it was calculated. (−1/−5) isn't settled: at a charge of −2, its hole might trap itself in so polar a crystal, and no distortion that would trap it was calculated. The charge of −1 may not be stable at all, since the state at a charge of −2 may lie lower. It isn't known whether the defect can turn positive.", "Counting from the valence-band top, the study from r²SCAN's energies, in the same gap, has (0/−1) not settled; (−1/−5) unsettled at 1.18 eV. Not all of that study's levels are settled.", "At a charge of −5, its 6 nearest O (at first 1.87 to 2.15 Å away) move about 0.2 Å outwards. At a charge of −1, one O atom nearby moves 1.6 Å, and then has 3 Sn at 1.99 to 2.33 Å, while one other O atom moves 1.0 Å away from the site.", "At a charge of +1, HSE06 leaves a force of 0.8 eV/Å, net of any in the perfect cell, on an atom of a localised state that misses being stable by 0.33 eV, so that state might gain up to some tenths of an eV by relaxing.", "At a charge of −3 or above, the vacancy's holes can bond the anions around it in many ways. So further starting structures brought those anions together, or moved one towards the empty site. The most promising new structures, if any, were also relaxed in r²SCAN, and count where it finds them clearly lower. A still lower one isn't ruled out. At a charge of −5 the correction for the cell's size is 2.0 eV. It takes the charge as a point, and hasn't been tested here at so high a charge, so what rests on that state is less sure than usual.", "These further numbers aren't settled. By HSE06's own states, at +1, −1, −3, −4 and −5, (−1/−5) lies 1.25 eV above the valence-band top.", "The study in r²SCAN has these doubts, which the hybrid hasn't tested. With the Fermi level at the valence-band top, Sn on Ta's site and a distant vacancy of Sn together cost 2.3 eV less, so there this vacancy may turn into such a pair.", "The remaining notes are on the crystal's structure and ground state.", "The crystal's relaxation began in space group Cc with 18 atoms in the primitive cell, and ended within 0.03 Å of the higher symmetry of space group C2/c."]}, "run_times": {"this_property": ["Our DFT code, r²SCAN single point (18 atoms, 36 k-points): 8 s on 4 vCPUs (AMD EPYC).", "Our DFT code, HSE06 single point with band energies (18 atoms, 36 k-points, bands at 3 k-points): 67 s on 16 vCPUs (AMD EPYC).", "Our DFT code, r²SCAN single point with band energies (18 atoms, 100 k-points, bands at 4 k-points): 13 s on 4 vCPUs (AMD EPYC).", "Our DFT code, r²SCAN DFPT Γ-point phonons, permittivity and Born charges with their ground state (18 atoms, 72 k-points, further k-points of its own for the field's response): 49 s on 16 vCPUs (AMD EPYC).", "pydefect, finite-size charge corrections, 83 runs: 1 to 5 s each on 4 vCPUs, summing to 3.8 min.", "Its runs, timed or not, include those on the perfect crystal, and the semilocal search for the defect's structures."]}}